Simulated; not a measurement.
{"formula": "BaEu2Si3O10", "space_group": "P2_1/m", "property": "Bader charges", "method": {"name": "r²SCAN, with Bader's analysis of the density", "program": "our DFT code", "known_error": "In our tests on over 100 crystals, our DFT code's and VASP's mean charges of an element differed by 0.01 e in the median, and by about 0.3 e at most, in perchlorates, where our DFT code's match a calculation with all the electrons."}, "notes": ["Sites are numbered by element in the order of the structure's list, and are given only where an element's atoms differ by 0.05 e or more.", "A Bader charge is not an oxidation state: in a salt it's usually smaller, and in an alloy it also counts how the atoms share the space.", "Our own script averages the atoms' charges, and gives any maximum of the density on a bond between two like atoms of a non-metal or metalloid to those atoms.", "The remaining notes are on the crystal's structure and ground state.", "r²SCAN puts Eu's filled 4f levels too high, which narrows the gap of a compound of divalent Eu or closes it, and its volume can be 5% too small. It also binds trivalent Eu too weakly, by about 0.6 eV for each Eu atom beyond its usual error, in our test against measurement.", "Beside the open 4f shell of trivalent Ce, Eu or Yb, the gap in r²SCAN usually opens at the 4f levels, and was 4 to 8 times too narrow in our tests on five oxides.", "r²SCAN can choose the wrong magnetic order, or give one to a crystal that really has none."], "caution": "The crystal's structure or ground state is in some doubt; see the notes after the results.", "structure": {"cell": {"a": 5.51, "b": 12.16, "c": 6.94, "beta": 106.08}, "sites": [["Ba", "2e", 0.2336, 0.25, 0.4886], ["Eu", "4f", 0.1667, 0.5963, 0.1849], ["Si", "2e", 0.4109, 0.25, 0.0159], ["Si", "4f", 0.3051, 0.5637, 0.7108], ["O", "2e", 0.1238, 0.25, 0.8738], ["O", "2e", 0.6146, 0.25, 0.8877], ["O", "4f", 0.1054, 0.5559, 0.8467], ["O", "4f", 0.1702, 0.6262, 0.5038], ["O", "4f", 0.4185, 0.0549, 0.6825], ["O", "4f", 0.4495, 0.1416, 0.1647]], "relaxed_in": "r²SCAN", "starting_structure": "a guess, made by putting other elements into another crystal's structure, and relaxing or resizing it with learned potentials"}, "values": {"mean_charges_e": {"Ba": 1.67, "Eu": 2.17, "Si": 3.31, "O": -1.6}, "charges_of_unlike_sites_e": {"O1": -1.59, "O2": -1.57, "O3": -1.56, "O4": -1.56, "O5": -1.58, "O6": -1.7}, "mean_basin_volumes_Å3": {"Ba": 25.2, "Eu": 15.4, "Si": 2.8, "O": 15.9}}, "ground_state": {"method": "r²SCAN", "program": "our DFT code", "energy_above_hull_meV_per_atom": 8, "magnetic_order": "ferromagnetic", "kind_of_order_is_decided_in_this_method": false}, "notes_on_the_results": {"notes": ["The remaining notes are on the crystal's structure and ground state.", "Its Eu has a moment of about 6 μB, which marks it as trivalent, or nearly so. The real trivalent ion has no moment in its ground state, since its orbital moment, which is left out here, cancels its spin. r²SCAN also puts its one empty majority-spin 4f level at or just above the Fermi level, which closes any real gap or makes it far too narrow.", "The magnetic order is undecided, since the lowest states are too close to rank with confidence.", "The gap depends on the order: in r²SCAN and on the same k-points, another state, with opposed spins and no net moment, has a gap that is 0.06 eV wider."]}, "run_times": {"this_property": ["Our DFT code, r²SCAN single point with Bader charges (32 atoms, 96 k-points, spin-polarised): 3.5 min on 16 vCPUs (Intel Xeon)."]}}